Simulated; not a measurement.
{"formula": "NiRu3P8", "space_group": "P2/m", "property": "electric field gradients and quadrupole couplings", "method": {"name": "r²SCAN", "program": "our DFT code", "known_error": "In our tests on 74 crystals, 83 quadrupole couplings of various elements lay typically 10% from the measured ones, and within 25% four times in five, though small ones can be far off."}, "notes": ["The gradients are for atoms at rest. Vzz is the tensor's principal value of largest size. A coupling is the size of eQVzz/h, for the isotope's tabulated quadrupole moment Q (Stone, IAEA, INDC(NDS)-0833, 2021). A site's number counts its element's sites in the structure's order.", "The gradient at Ni is less sure than the known error says. In our repeats of gradients over 0.3 × 10²¹ V/m² that passed our other checks, our DFT code's and VASP's sizes differed by over a quarter at 17 of 48 sites of Ni and 12 of 44 of Ir, against 4% of all others."], "caution": "Some of these results are doubtful; see the notes after them.", "values": {"sites": {"Ni": {"Vzz_1e21_V_per_m2": 3.29, "asymmetry": 0.07, "Vzz_axis": "at 90° to its shortest bond (to P)", "isotope": "61Ni", "quadrupole_coupling_size_MHz": 12.9, "highest_NQR_line_MHz": 6.46}, "Ru1": {"Vzz_1e21_V_per_m2": 16.9, "asymmetry": 0.67, "isotope": "101Ru", "quadrupole_coupling_size_MHz": 188, "highest_NQR_line_MHz": 52.6}, "Ru2": {"Vzz_1e21_V_per_m2": 16.1, "asymmetry": 0.82, "isotope": "101Ru", "quadrupole_coupling_size_MHz": 179, "highest_NQR_line_MHz": 48.8}, "P1": {"Vzz_1e21_V_per_m2": -5.32, "asymmetry": 0.76}, "P2": {"Vzz_1e21_V_per_m2": -7.79, "asymmetry": 0.46}, "P3": {"Vzz_1e21_V_per_m2": -7.03, "asymmetry": 0.33}, "P4": {"Vzz_1e21_V_per_m2": -7.33, "asymmetry": 0.61}}}, "structure": {"cell": {"a": 5.042, "b": 2.937, "c": 11.643, "beta": 90.08}, "sites": [["Ni", "1a", 0, 0, 0], ["Ru", "1c", 0, 0, 0.5], ["Ru", "2n", 0.4976, 0.5, 0.7544], ["P", "2m", 0.1623, 0, 0.1834], ["P", "2m", 0.1631, 0, 0.6887], ["P", "2n", 0.3265, 0.5, 0.9408], ["P", "2n", 0.3367, 0.5, 0.4358]], "relaxed_in": "r²SCAN", "starting_structure": "a calculated one, made by putting other elements into a structure from the Materials Project or the Crystallography Open Database and relaxing it with the learned potential PET-OMat"}, "ground_state": {"method": "r²SCAN", "program": "our DFT code", "energy_above_hull_meV_per_atom": 40, "magnetic_order": "none"}, "notes_on_the_results": {"notes": ["By Löwdin's projections, Ni's d orbitals hold 8.74 electrons, and dxy + dx²−y² − (dxz + dyz)/2 − dz² is +0.12, with z along the axis of Vzz. These counts move charge from anions to cations, so they compare only between sites with like neighbours, and to about 0.03 electron. A positive imbalance makes Vzz more positive, but uneven p orbitals, which aren't counted, often outweigh it.", "At Ru1, Ru2, P1, P2, P3 and P4, a coarser mesh of k-points may change the gradient by up to a quarter, or by 0.04 × 10²¹ V/m² where it is small.", "Where the asymmetry is near 1, Vzz's sign and axis say little."]}, "run_times": {"this_property": ["Our DFT code, r²SCAN single point with electric field gradients, 2 runs (12 atoms): 11 s (504 k-points) and 19 s (1,080 k-points) on 16 vCPUs (AMD EPYC).", "Our DFT code, r²SCAN single point (12 atoms, 504 k-points): 17 s on 16 vCPUs (AMD EPYC).", "Together these used 13 vCPU-minutes."]}}